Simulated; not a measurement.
{"step": "CH3CH2CH3* → CH3CHCH3* + H*", "face": "Ti₅Si₃(0001)", "about": "Part of a network of reactions for the thermal atomic layer deposition of Ti5Si3 on itself. The slab was cut from the crystal at rev-vdW-DF2's lattice (a = 7.444, c = 5.105 Å), and is 7.7 Å thick, with its lowest 53% of atoms held and Si and Ti outermost. In rev-vdW-DF2 it had the lowest surface energy of 13 endings of 3 low-index faces that aren't polar, each in its smallest cell, at chemical potentials midway between those of the film's equilibria with its two neighbouring solids. It's a magnet in rev-vdW-DF2, with up to 0.3 μB on an atom, and the learned potentials that proposed its structures take no spin. In rev-vdW-DF2's tests of this slab with Cl, CO and an adatom, a finer k-mesh than the energies' moved an energy of adsorption by up to 0.005 eV (0.2%), and more held layers by 0.08 eV (3.8%), where the percentages are of those energies' mean size. The moments lie in the slab's held underside, and the calculated crystal has none. They vary by a few μB a cell with the method and the k-mesh, at little cost in energy. r²SCAN+rVV10 would make the clean slab a stronger magnet, and 10 meV an atom lower than without spin, but that state isn't used.", "method": "Plane-wave PAW DFT in our DFT code. rev-vdW-DF2 made the structures and vibrations, from starts that learned potentials proposed, and r²SCAN+rVV10, optB88-vdW and RPBE are single points on those structures. optB88-vdW is close kin to rev-vdW-DF2, so their agreement shows little, and RPBE has no dispersion, so it binds large fragments too weakly. A star marks what is adsorbed. Each fragment is alone in its cell on a clean face, where a film that grows is crowded and rough. Energies are electronic, with no zero-point energy unless they say so. The slab is Ti54Si36, with its lowest 48 atoms held, in a cell of 1.44 nm² by 25 Å, with a dipole correction. Its k-mesh is 2×2 shifted for structures and 3×3 shifted for energies, which are extrapolated from a Gaussian smearing of 0.2 eV. Each energy had a search for lower electronic states. rev-vdW-DF2's also tested for a magnet, and the other methods have spin only where it found one. Wavenumbers are with the slab held still, so by the reduced mass the stretch of a bond to one of its atoms is too low, by up to about half where that atom is much the lighter. Reactants and products are each at their lowest found, and apart, from runs that aren't among those timed here. Free molecules and solids were relaxed in rev-vdW-DF2 too, in cells and meshes of their own, and each method has one cutoff for them and the slab. Atoms count as bonded within 1.22 times the sum of their covalent radii plus 0.1 Å, and hollows of different stacking aren't told apart.", "search": "The learned potential PET-MAD began 18 scans and 40 guesses with the bonds half made, and refined the lowest, which it also tried at 24 other places. Another learned potential climbed from 32 copies of the lowest tops. DFT tried 2 of the lowest paths, and a lower one may exist. Moves between sites and conformers are taken to be faster than the step. One calculator jumped between all these structures, which is the likely cause of any warning on its trajectory's energy.", "known_errors": ["Against 15 barriers of small molecules on Ru, Rh, Ir and NiAl, derived from measurements (three are those of functionals that match molecular beams, one of them RPBE), the mean absolute error was 0.41 eV (46% of the mean size) in rev-vdW-DF2, 0.50 (55%) in r²SCAN+rVV10, 0.35 (39%) in optB88-vdW and 0.16 (18%) in RPBE. On average rev-vdW-DF2 put the 7 from the gas 0.56 eV (77%) too low, the 5 splittings on the surface 0.29 eV (31%) too low and the 3 recombinations 0.28 eV (22%) too high. In rev-vdW-DF2, 29 differences between them of over 0.2 eV (0.87 on average) were 58% off, and 86% had the right sign. So rev-vdW-DF2 missed our pass mark (0.2 eV and 25%, with differences under 50% off and 85% right in sign). RPBE met it. Trends between faces are barely tested. No measured case had a halogen, a precursor or a large ligand, or was on Mo or a silicide.", "A random 162 steps were searched again on PET-MAD alone, about three times as hard and from another seed. In rev-vdW-DF2 its top was over 0.1 eV lower (about 14% of a typical barrier) in 24, and that much higher in 11. Only 10 of the lower ones were converged saddles that lead to the products, and those were at most 0.5 eV lower.", "As a test of the program alone, VASP made r²SCAN+rVV10 single points on the same structures for 1099 steps of smaller fragments without spin. Its barriers differed from our DFT code's by a mean 0.004 eV (0.6% of their mean size), and by at most 0.03."], "outcome": "The top is a saddle that was converged on DFT's forces, with a negative curvature along its mode. DFT relaxations from its two sides gave the structures before and after it. Those could stop at 0.05 eV/Å, so either may be a shelf and no true minimum.", "top_above_the_reactants_eV": {"rev-vdW-DF2": 0.33, "r²SCAN+rVV10": 0.35, "optB88-vdW": 0.43, "RPBE": 0.78, "range": "0.45 eV, 95% of their mean size (0.10 eV without RPBE)"}, "top_above_the_free_molecule_eV": {"rev-vdW-DF2": -0.15, "r²SCAN+rVV10": -0.2, "optB88-vdW": -0.08, "RPBE": 1.02, "range": "1.22 eV, 337% of their mean size (0.12 eV without RPBE)", "signs": "differ, but only by RPBE's"}, "reaction_energy_eV": {"rev-vdW-DF2": -1.77, "r²SCAN+rVV10": -1.88, "optB88-vdW": -1.65, "RPBE": -1.19, "range": "0.69 eV, 43% of their mean size (0.23 eV without RPBE)", "signs": "agree"}, "rates": {"about": "By transition-state theory, at kT/h over the highest in free energy of the top and the two sides, with no tunnelling, diffusion or count of equivalent paths. Where two fragments meet, a constant is per site, and is to be multiplied by both coverages. The adsorbate's atoms vibrate harmonically on a rigid slab, with imaginary modes and those under 50 cm⁻¹ raised to that, which understates the entropy of what is loosely bound.", "°C": [200, 300, 400], "forward": {"rev-vdW-DF2_zero_point_change_to_the_top_eV": -0.16, "rev-vdW-DF2_prefactor_over_the_top_at_300_°C_per_s": "1.5e+12", "log10_rate_constant_per_s": {"rev-vdW-DF2": [10.3, 10.6, 10.9], "r²SCAN+rVV10": [10.2, 10.5, 10.8], "optB88-vdW": [9.3, 9.8, 10.2], "RPBE": [5.6, 6.7, 7.6], "range": [4.7, 3.9, 3.3], "range_without_RPBE": [1.0, 0.8, 0.7]}}, "backward": {"rev-vdW-DF2_zero_point_change_to_the_top_eV": -0.02, "rev-vdW-DF2_prefactor_over_the_top_at_300_°C_per_s": "3.8e+13", "log10_rate_constant_per_s": {"rev-vdW-DF2": [-8.7, -4.7, -1.9], "r²SCAN+rVV10": [-10.0, -5.8, -2.9], "optB88-vdW": [-8.4, -4.5, -1.8], "RPBE": [-7.2, -3.5, -0.9], "range": [2.8, 2.3, 2.0], "range_without_RPBE": [1.6, 1.3, 1.1]}}, "from_the_gas": {"about": "Of an ideal gas that is trapped at every collision, and then either leaves or takes this step, on 15 sites a nm².", "collisions_per_site_and_s_at_10_Pa": [12000.0, 11000.0, 10000.0], "log10_chance_per_collision": {"rev-vdW-DF2": [-1.3, -1.7, -2.0], "r²SCAN+rVV10": [-0.9, -1.3, -1.6], "optB88-vdW": [-2.1, -2.4, -2.5], "RPBE": [-13.7, -12.0, -10.7], "range": [12.8, 10.7, 9.1], "range_without_RPBE": [1.2, 1.1, 0.9]}}}, "in_rev-vdW-DF2": {"apart": {"CH3CH2CH3*": "no bond to the slab", "CH3CHCH3*": "C to 1 Ti (×2); H to 1 Ti (×3); C to 3 Ti", "H*": "H to 3 Ti"}, "along_the_path": {"before": {"eV_against_the_top_on_the_structures_mesh": -0.28, "parting_C5–H7_Å": 1.16, "bonded": "no bond to the slab"}, "top": {"eV_against_the_top_on_the_structures_mesh": 0.0, "parting_C5–H7_Å": 1.5, "bonded": "C to 1 Ti (×2); H to 1 Ti (×2); C to 2 Ti; H to 3 Ti"}, "after": {"eV_against_the_top_on_the_structures_mesh": -1.38, "parting_C5–H7_Å": 2.99, "bonded": "C to 1 Ti (×2); H to 1 Ti (×3); C to 3 Ti"}}, "at_the_top": {"bonds_to_the_slab_Å": {"C1–Ti(s)": [2.55], "H3–Ti(s)": [2.12], "C5–Ti(s)": [2.61, 2.61], "H7–Ti(s)": [1.92, 1.92, 1.98], "C8–Ti(s)": [2.55], "H10–Ti(s)": [2.11]}, "own_bonds_Å": {"C1–C5": 1.51, "C5–C8": 1.51}, "bader_charge_e": "not given, as its basins were doubtful", "work_function_eV": {"clean": 4.54, "with_it": 3.85}, "d_band_centre_of_the_bonded_atoms_when_clean_eV": 0.95, "moment_of_the_cell_μB": {"clean": 2.07, "with_it": 3.46}, "largest_move_of_a_slab_atom_Å": 0.24, "wavenumbers_cm-1": "863i 96 101 108 200 227 249 327 364 409 831 894 950 1013 1074 1096 1124 1161 1288 1336 1342 1371 1378 1384 1504 1516 2636 2641 2915 2917 2923 3017 3020", "structure_Å": "C1 0.00 0.00 2.47; H2 -0.93 -0.59 2.45; H3 -0.17 0.98 1.93; H4 0.17 0.37 3.50; C5 1.20 -0.78 2.00; H6 2.12 -0.26 2.30; H7 1.63 -0.53 0.59; C8 1.27 -2.22 2.47; H9 1.69 -2.26 3.50; H10 2.02 -2.86 1.93; H11 0.30 -2.72 2.46; Ti(s) 0.02 0.29 -0.06; Ti(s) 1.54 -2.34 -0.06; Ti(s) 3.18 0.36 -0.28"}}, "notes": ["In RPBE the reactant lies above the free molecule at this structure, so that method's rates here mean little.", "No barrier was sought between the gas and its adsorbed state."], "doubts": ["Some of these results are doubtful; see the notes after them."], "notes_on_the_results": {"doubts": ["CH3CH2CH3* has no spin in r²SCAN+rVV10, which would make the slab a stronger magnet. Its energy includes rev-vdW-DF2's change with spin less the clean slab's, of -0.03 eV.", "CH3CH2CH3* had the program's warning on its electronic state: unconfirmed state.", "CH3CHCH3* has no spin in r²SCAN+rVV10, which would make the slab a stronger magnet. Its energy includes rev-vdW-DF2's change with spin less the clean slab's, of -0.03 eV.", "CH3CHCH3* had the program's warning on its electronic state: changed order, unconfirmed state.", "H* has no spin in r²SCAN+rVV10, which would make the slab a stronger magnet. Its energy includes rev-vdW-DF2's change with spin less the clean slab's, of -0.03 eV.", "H* had the program's warning on its electronic state: changed order, unconfirmed state.", "The top has no spin in r²SCAN+rVV10, which would make the slab a stronger magnet. Its energy includes rev-vdW-DF2's change with spin less the clean slab's, of -0.03 eV.", "The top had the program's warning on its electronic state: unconfirmed state."]}, "run_times": ["a search for a fragment's poses with the learned potential PET-MAD (101 atoms): 749 s on 16 vCPUs (Intel Xeon).", "a search for a step's saddles with the learned potential PET-MAD (101 atoms): 1,744 s on 16 vCPUs (Intel Xeon).", "rev-vdW-DF2 search for a saddle and its ends in our DFT code, with the learned potential PET-MAD choosing the steps (101 atoms): 6,103 s on 16 vCPUs (Intel Xeon).", "rev-vdW-DF2 relaxation of a slab in our DFT code (90 atoms): 360 s on 16 vCPUs (AMD EPYC).", "rev-vdW-DF2 single point on a slab in our DFT code, with a search for lower electronic states, 4 runs (90 to 101 atoms): 38 to 9,352 s each on 16 vCPUs (AMD EPYC, Intel Xeon).", "r²SCAN+rVV10 single point on a slab in our DFT code, with a search for lower electronic states, 2 runs (90 to 101 atoms): 239 to 334 s each on 16 vCPUs (AMD EPYC, Intel Xeon).", "optB88-vdW single point on a slab in our DFT code, with a search for lower electronic states (90 atoms): 889 s on 16 vCPUs (AMD EPYC).", "RPBE single point on a slab in our DFT code, with a search for lower electronic states (90 atoms): 1,175 s on 16 vCPUs (AMD EPYC).", "searches for saddles and their ends with a learned potential, and not DFT (101 atoms): 38 s on one shared H100.", "rev-vdW-DF2 single point on a slab in our DFT code, with a search for lower electronic states (101 atoms): 703 s on 32 vCPUs (AMD EPYC).", "optB88-vdW single point on a slab in our DFT code, with a search for lower electronic states (101 atoms): 348 s on 32 vCPUs (AMD EPYC).", "RPBE single point on a slab in our DFT code, with a search for lower electronic states (101 atoms): 397 s on 32 vCPUs (AMD EPYC).", "rev-vdW-DF2 force constants of an adsorbate by finite differences in our DFT code, 2 runs (101 atoms): 1,099 to 3,513 s each on 16 vCPUs (AMD EPYC, Intel Xeon)."]}